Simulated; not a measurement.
{"formula": "BaTiO3", "space_group": "Pm-3m", "property": "relaxed structure and ground state", "method": {"name": "BEEF-vdW", "program": "VASP 6.6.1", "in_general": "The crystal is relaxed with density functional theory in VASP, a plane-wave PAW code, using BEEF-vdW, a nonlocal van der Waals functional that was trained on molecules, solids and surfaces, with spin. DFT starts from a learned potential's guess (PET-MAD or PET-OMat) where that lies near the starting structure, and from the starting structure too where the guess goes far. A few collinear magnetic orders are tried wherever a moment survives, and the relaxation keeps the starting symmetry unless such an order lowers it. All this is at 0 K, for perfectly ordered crystals, without zero-point energy, spin–orbit coupling or a Hubbard U. VASP gives the energies, forces and stresses, and our own optimiser moves the atoms and the cell, with the stress corrected for the finite cutoff."}, "values": {"volume_Å3_per_atom": 13.13, "density_g_per_cm3": 5.9, "formation_energy_eV_per_atom": -3.138, "band_gap_eV": 1.78, "least_direct_gap_eV": 1.91, "magnetic_order": "none"}, "structure": {"cell": {"a": 4.034}, "sites": [["Ba", "1a", 0, 0, 0], ["Ti", "1b", 0.5, 0.5, 0.5], ["O", "3c", 0, 0.5, 0.5]], "relaxed_in": "BEEF-vdW", "starting_structure": "a calculated one from the Materials Project", "before_relaxation": {"space_group": "Pm-3m", "cell": {"a": 3.993}, "sites": [["Ba", "1a", 0, 0, 0], ["Ti", "1b", 0.5, 0.5, 0.5], ["O", "3c", 0, 0.5, 0.5]]}}, "measured": ["Measured at 298 K, in space group P4mm: a = 3.990 Å and c = 4.023 Å (Aimi et al., Journal of the Ceramic Society of Japan, 2020; COD 1559964). The relaxed volume is 2.5% larger. The relaxed crystal is more symmetric than the measured one: its cell's shape differs by strains of up to 0.6%, and its atoms are displaced by up to 0.11 Å."], "notes_on_the_results": {"notes": ["Relaxed BaTiO₃: space group Pm-3m, 5 atoms in the primitive cell, 13.13 Å³ per atom, 5.90 g/cm³", "Neighbours: Ba has 12 O at 2.85 Å [BaO₁₂ cuboctahedron]. Ti has 6 O at 2.02 Å [TiO₆ octahedron]. O has 2 Ti at 2.02 Å (180° apart) and 4 Ba at 2.85 Å. The shortest Ba–Ti distance is 3.49 Å.", "Formation energy: −3.138 eV per atom, from bcc Ba (space group Im-3m), hcp Ti (space group P6_3/mmc) and O₂ molecules.", "Magnetism: no moments survive from a start with parallel spins.", "Band gap (BEEF-vdW): 1.78 eV, indirect, from R to Γ. The least direct gap is 1.91 eV, at Γ."]}, "run_times": {"this_calculation": ["The learned potential PET-MAD, first guess at the structure, which DFT may not use (5 atoms): 10 s on 4 vCPUs (AMD EPYC).", "VASP, BEEF-vdW single point, 2 runs (5 atoms): 14 s (5×5×5 k-mesh, spin-polarised, light settings) and 34 s (500 k-points) on 16 vCPUs.", "The learned potential PET-OMat, finite-difference Hessian to precondition DFT's relaxation (5 atoms): 13 s on 4 vCPUs (AMD EPYC).", "VASP, BEEF-vdW relaxation (5 atoms, 5×5×5 k-mesh, 3 steps): 51 s on 16 vCPUs (AMD EPYC).", "VASP, BEEF-vdW single point with band energies (5 atoms, 128 k-points, bands at 49 k-points): 42 s on 16 vCPUs (Intel Xeon).", "Together these used 39 vCPU-minutes."]}}